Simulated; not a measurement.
{"formula": "Ru2GaGe", "space_group": "P4/mmm", "property": "Bader charges", "method": {"name": "r²SCAN, with Bader's analysis of the density", "program": "our DFT code", "known_error": "In our tests on over 100 crystals, our DFT code's and VASP's mean charges of an element differed by 0.01 e in the median, and by about 0.3 e at most, in perchlorates, where our DFT code's match a calculation with all the electrons."}, "notes": ["A Bader charge is not an oxidation state: in a salt it's usually smaller, and in an alloy it also counts how the atoms share the space.", "Our own script averages the atoms' charges, and gives any maximum of the density on a bond between two like atoms of a non-metal or metalloid to those atoms.", "Electrons between the atoms, as in an electride, count as an atom's unless the density has a maximum there."], "values": {"mean_charges_e": {"Ru": -0.49, "Ga": 0.56, "Ge": 0.42}, "mean_basin_volumes_Å3": {"Ru": 15.7, "Ga": 11.0, "Ge": 11.8}}, "structure": {"cell": {"a": 2.999, "c": 6.01}, "sites": [["Ru", "2g", 0, 0, 0.256], ["Ga", "1c", 0.5, 0.5, 0], ["Ge", "1d", 0.5, 0.5, 0.5]], "relaxed_in": "r²SCAN", "starting_structure": "a calculated one from the Open Quantum Materials Database"}, "ground_state": {"method": "r²SCAN", "program": "our DFT code", "energy_above_hull_meV_per_atom": 3, "magnetic_order": "none"}, "run_times": {"this_property": ["Our DFT code, r²SCAN single point with Bader charges (4 atoms, 3,872 k-points): 23 s on 4 vCPUs (AMD EPYC)."]}}